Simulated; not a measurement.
{"formula": "SrAg2CuF6", "space_group": "P2_1/c", "property": "lattice thermal conductivity", "of": {"temperature_K": 300}, "method": {"name": "harmonic phonons by finite displacements in r²SCAN", "program": "Our DFT code for the forces and phonopy 4.13 for the interpolation, with our own scripts for the force constants and sums", "known_error": "In our tests of r²SCAN, 11 of 136 crystals with a measured structure had an imaginary mode, and in 7 crystals whose lowest mode was at 20i to 73i cm⁻¹, VASP's lay within 9 cm⁻¹ of it."}, "notes": ["Wavevectors q are in the reciprocal axes of the conventional cell.", "The remaining notes are on the crystal's structure and ground state.", "r²SCAN can choose the wrong magnetic order, or give one to a crystal that really has none."], "caution": "The crystal's structure or ground state is in some doubt; see the notes after the results.", "structure": {"cell": {"a": 5.783, "b": 5.82, "c": 10.099, "beta": 120.03}, "sites": [["Ag", "4e", 0.2803, 0.0501, 0.759], ["Sr", "2a", 0, 0, 0], ["Cu", "2d", 0.5, 0, 0.5], ["F", "4e", 0.1259, 0.0695, 0.2616], ["F", "4e", 0.3093, 0.6857, 0.0699], ["F", "4e", 0.3975, 0.2308, 0.07]], "relaxed_in": "r²SCAN", "starting_structure": "a calculated one from the Alexandria database"}, "values": {"conductivity_W_per_m_K": null}, "ground_state": {"method": "r²SCAN", "program": "our DFT code", "energy_above_hull_meV_per_atom": 72, "magnetic_order": "ferromagnetic", "kind_of_order_is_decided_in_this_method": false}, "notes_on_the_results": {"notes": ["No conductivity was calculated, since the Boltzmann equation needs every phonon to be real.", "There are imaginary modes at 1 of the 8 wavevectors that were calculated. The lowest calculated mode is 13i cm⁻¹ at q = (1/2, 0, 0). It has 39% of its kinetic energy on Ag, 35% on Sr and 26% on F. So the crystal would probably distort at 0 K, unless zero-point motion prevents it. Heat can make such a structure stable, which harmonic phonons can't show.", "The remaining notes are on the crystal's structure and ground state.", "The magnetic order is undecided, since the lowest states are too close to rank with confidence.", "The gap depends on the order: in r²SCAN and on the same k-points, another state, with opposed spins and no net moment, has a gap that is 0.08 eV wider.", "Without a U, the gap in r²SCAN of a compound with moments on an open d shell can be several times too narrow."]}, "run_times": {"this_property": ["Our DFT code, r²SCAN single point, 145 runs (spin-polarised): from 14 s (20 atoms, 96 k-points) to 4.5 min (40 atoms, 48 k-points) on 16 vCPUs, summing to 3.0 h.", "Our DFT code, PBEsol+U single point, 4 runs (20 atoms, spin-polarised): from 14 s (24 k-points, light settings) to 32 s (36 k-points) on 4 vCPUs (AMD EPYC), summing to 92 s.", "Our DFT code, PBEsol+U single point (20 atoms, 140 k-points, spin-polarised): 25 s on 16 vCPUs (Intel Xeon).", "Our DFT code, PBEsol+U search for the lowest filling of the orbitals, 2 runs (20 atoms, 12 k-points, spin-polarised, light settings): 13 s to 2.3 min each on 4 vCPUs (AMD EPYC).", "Our DFT code, PBEsol+U relaxation (20 atoms, 36 k-points, spin-polarised, 6 steps): 23 s on 16 vCPUs (Intel Xeon).", "Our DFT code, PBEsol+U single point with band energies, 3 runs (20 atoms, 140 k-points, spin-polarised): from 10 s (bands at 10 k-points) to 47 s (bands at 35 k-points) on 16 vCPUs, summing to 1.7 min.", "Our DFT code, PBEsol+U DFPT permittivity and Born charges with their ground state (20 atoms, 60 k-points, further k-points of its own for the field's response, spin-polarised): 43 s on 16 vCPUs (AMD EPYC).", "phonopy, phonon spectrum and thermal properties from given force constants (20 atoms): 17 s on 4 vCPUs (Intel Xeon).", "phonopy, phonon density of states from given force constants (20 atoms): 6 s on 4 vCPUs (Intel Xeon).", "Together these used 48 vCPU-hours."]}}